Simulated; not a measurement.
{"formula": "Rb4CaBr6", "space_group": "R-3c", "property": "orbital make-up of the electronic states", "method": {"name": "r²SCAN+rVV10, with Löwdin's projections of the states", "program": "our DFT code", "known_error": "In our tests on 61 crystals, our DFT code and VASP agreed within 0.05 eV on a centre and 1 point on a share nine times in ten, but another choice of orbitals often changes a share by 10 to 60% of itself, and typically moves a centre by 0.1 eV, or by 0.3 for an early metal's d and 0.7 for a metal's p."}, "notes": ["Our DFT code projects the states on free atoms' orbitals, made orthogonal by Löwdin's method, and our own script averages over energy, so counts and shares are approximate.", "A shell's centre is the mean energy of the middle 80% of its filled states, over all its element's atoms, and its marks are the means around their 10% and 90% points. Its count includes its share of the bonds, so a formally empty shell has one too.", "Energies are from the valence-band top, and states are counted down to −17 eV. A shell may have gaps between its marks, so its centre is a mean and needn't be a level. Weight in a distant band can pull a mark far out, and the centre too.", "The shares of the highest filled and the lowest empty state are means over any states that are degenerate with them. Those within 0.3 eV can differ, since a flatter band nearby can outweigh that state.", "The empty d shell of Ca is projected on for the shares, and not for the counts.", "The d shell of Ca is wide enough to take in part of the neighbours' states, so its weight in the filled states can be too high.", "These states are calculated without spin–orbit coupling, which would split Br 4p and Rb 4p.", "The remaining notes are on the crystal's structure and ground state.", "The gap of a halide in r²SCAN+rVV10 is typically 25 to 35% too narrow, by our tests."], "caution": "Some of these results are doubtful; see the notes after them.", "structure": {"cell": {"a": 13.056, "c": 16.322}, "sites": [["Rb", "6a", 0, 0, 0.25], ["Rb", "18e", 0.3762, 0, 0.25], ["Ca", "6b", 0, 0, 0], ["Br", "36f", 0.0306, 0.1936, 0.3975]], "relaxed_in": "r²SCAN+rVV10", "starting_structure": "a calculated one from the Materials Cloud three-dimensional crystals database, as copied in the data set Massive Atomic Diversity"}, "values": {"filled_shells": {"Rb 4p": {"electrons_per_atom": 6.0, "centre_eV": -8.93, "lower_mark_eV": -9.0, "upper_mark_eV": -8.9}, "Br 4p": {"electrons_per_atom": 5.8, "centre_eV": -0.75, "lower_mark_eV": -1.4, "upper_mark_eV": -0.1}}, "shares_within_0.3_eV_of_the_valence_band_top_percent": {"Br 4p": 98, "the rest": 1}, "shares_within_0.3_eV_of_the_conduction_band_bottom_percent": {"Br 4p": 2, "Ca 3d": 1, "the rest": 97}, "shares_of_the_highest_filled_state_percent": {"Br 4p": 99, "the rest": 1}, "shares_of_the_lowest_empty_state_percent": {"Ca 3d": 1, "the rest": 99}}, "ground_state": {"method": "r²SCAN+rVV10", "program": "our DFT code", "energy_above_hull_meV_per_atom": 0, "magnetic_order": "none"}, "notes_on_the_results": {"notes": ["The highest energy at which Rb 4p holds most of the states is −8.82 eV, and the next band begins 6.85 eV above that.", "The rest of the states lies in shells that aren't named, such as most elements' outer s, or in no orbital, as between the atoms. At the conduction-band bottom it is so large that the named shells are a poor description. Most metals' empty p shells aren't projected on, so their neighbours' counts and shares take in part of that weight."]}, "run_times": {"this_property": ["Our DFT code, r²SCAN+rVV10 single point with density of states, 2 runs (22 atoms, 3×3×3 k-mesh, 6×6×6 k-mesh for the density of states): 36 to 37 s each on 16 vCPUs (AMD EPYC).", "Of these, the runs added for the analysis of the shells (methods run: r²SCAN+rVV10) used 9.6 vCPU-minutes.", "Of these, the runs added for the analysis of the band edges (methods run: r²SCAN+rVV10) used 9.9 vCPU-minutes.", "A calculation may also rest on runs that weren't added for it."]}}